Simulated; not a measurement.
{"formula": "Rb3TcF8", "space_group": "P6_3mc", "property": "band gap", "method": {"name": "HSE06, without phonons or spin–orbit coupling", "program": "dft", "known_error": "In our one test on a magnet of a 4d or 5d metal HSE06's gap was about 2 eV wider than the measured one, and in 44 magnetic insulators of 3d metals it missed by 0.7 eV on average."}, "notes": ["Excitations within a partly filled d shell can absorb light far below this gap.", "The remaining notes are on the crystal's structure and ground state.", "r²SCAN can choose the wrong magnetic order, or give one to a crystal that really has none."], "caution": "The crystal's structure or ground state is in some doubt; see the notes after the results.", "structure": {"cell": {"a": 8.254, "c": 7.011}, "sites": [["Rb", "6c", 0.1555, 0.8445, 0], ["Tc", "2b", "1/3", "2/3", 0.4399], ["F", "2a", 0, 0, 0.2528], ["F", "2b", "1/3", "2/3", 0.1618], ["F", "6c", 0.228, 0.772, 0.6106], ["F", "6c", 0.4634, 0.5366, 0.3581]], "relaxed_in": "r²SCAN", "starting_structure": "a guess, made by putting other elements into another crystal's structure, and relaxing or resizing it with learned potentials"}, "values": {"band_gap_eV": 3.92, "gap_type": "direct", "valence_top_at": "L", "conduction_bottom_at": "L", "least_direct_gap_eV": 3.92}, "ground_state": {"method": "r²SCAN", "program": "dft", "energy_above_hull_meV_per_atom": 1, "band_gap_eV": 2.28, "magnetic_order": "antiferromagnetic", "kind_of_order_is_decided_in_this_method": false}, "notes_on_the_results": {"notes": ["The valence bands are as high at M, to within 0.01 eV.", "The remaining notes are on the crystal's structure and ground state.", "The magnetic order is undecided, since the lowest states are too close to rank with confidence."]}, "run_times": {"this_property": ["HSE06 single point with band energies (24 atoms, 3×3×3 k-mesh, bands at 5 k-points, spin-polarised): 2.5 min on 16 vCPUs (Intel Xeon)."]}}